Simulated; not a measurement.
{"formula": "InAlN2", "space_group": "Pmc2_1", "property": "surface energy and band edges", "of": {"face": "(0 1 0)", "termination": "InN, with Al at 0.90 Å beneath it as cut"}, "method": {"name": "r²SCAN on a slab, with HSE06 for the band edges that are marked so", "program": "dft", "known_error": "In our tests on ten faces, ionisation energies were on average 0.4 eV off in HSE06 and 0.8 in r²SCAN, and up to 1.1 and 1.7 too low (MgO), and seven faces' affinities 0.3 and 0.4 eV off on average, and up to 0.9 and 1.2; the surface energy is untested."}, "notes": ["The band edges are the crystal's own, and leave out the face's states in the gap.", "The cut breaks 11.3 In–N (2.17 Å) bonds per nm², for the two new faces together.", "The slab is bare and stoichiometric. A learned potential (PET-OMat) chose its cut and starting positions, from which r²SCAN relaxed it, with its middle held. A reconstruction may have been missed.", "The remaining notes are on the crystal's structure and ground state.", "The gap in r²SCAN is typically 20 to 30% too narrow, by our tests."], "values": {"surface_energy_J_per_m2": 1.71, "ionisation_energy_eV": 5.49, "electron_affinity_eV": 3.71, "ionisation_energy_hse06_eV": 5.86, "electron_affinity_hse06_eV": 3.35, "gap_at_face_eV": 1.34, "filled_surface_states_above_valence_top_eV": 0.27, "empty_surface_states_below_conduction_bottom_eV": 0.17, "tensile_surface_stress_averaged_over_directions_N_per_m": -0.5, "outer_atoms_move_out_from_slab_middle_A": {"N": -0.01, "In": -0.22}}, "structure": {"cell": {"a": 3.294, "b": 5.771, "c": 5.372}, "sites": [["In", "2a", 0, 0.176, 0], ["Al", "2b", 0.5, 0.3394, 0.4984], ["N", "2a", 0, 0.1893, 0.5937], ["N", "2b", 0.5, 0.3659, 0.1484]], "relaxed_in": "r²SCAN", "starting_structure": "an ordered model of a disordered alloy, made by putting other elements into a structure from the Materials Project or the Crystallography Open Database and relaxing it with the learned potential PET-OMat", "slab": {"atoms": 32, "thickness_A": 23.1, "surface_cell": {"a": 3.29, "b": 5.37, "gamma": 90.0}}}, "ground_state": {"method": "r²SCAN", "program": "dft", "energy_above_hull_meV_per_atom": 39, "magnetic_order": "none"}, "notes_on_the_results": {"notes": ["The remaining notes are on the crystal's structure and ground state.", "Another structure of this formula, one from the Materials Project in space group Pna2_1, lies 26 meV per atom below the crystal."]}, "run_times": {"this_property": ["The learned potential PET-OMat, first guess at the structure, which DFT may not use (8 atoms): 14 s on 4 vCPUs (AMD EPYC).", "The learned potential PET-OMat, screening and relaxations of candidate slabs, 3 runs (at most 128 atoms): from 30 s (1 face) to 4.2 min (13 faces) on 16 vCPUs, summing to 5.3 min.", "r²SCAN relaxation in a fixed cell, 6 runs (cell with vacuum): from 8 s (24 atoms, 15 k-points, 5 steps) to 15 s (48 atoms, 9 k-points, 4 steps) on 16 vCPUs (AMD EPYC), summing to 76 s.", "r²SCAN single point, 10 runs: from 7 s (8 atoms, 140 k-points) to 39 s (32 atoms, 28 k-points, cell with vacuum) on 4 vCPUs (AMD EPYC), summing to 3.4 min.", "r²SCAN single point, 3 runs (48 atoms, 16 k-points, cell with vacuum): 16 to 20 s each on 16 vCPUs (AMD EPYC), summing to 53 s.", "r²SCAN single point with band energies, 3 runs (cell with vacuum): from 28 s (48 atoms, 16 k-points, bands at 28 k-points) to 30 s (48 atoms, 16 k-points, bands at 22 k-points) on 16 vCPUs (AMD EPYC), summing to 88 s.", "r²SCAN single point with band energies, 2 runs (8 atoms, bands at 1 k-point): 6 s (72 k-points) and 7 s (108 k-points) on 4 vCPUs (AMD EPYC).", "HSE06 single point with band energies (8 atoms, 108 k-points, bands at 2 k-points): 16 s on 16 vCPUs (AMD EPYC).", "HSE06 single point, 3 runs (cell with vacuum): from 59 s (24 atoms, 12 k-points) to 2.5 min (32 atoms, 6 k-points) on 16 vCPUs (AMD EPYC), summing to 5.8 min.", "Together these used 4.3 vCPU-hours.", "These runs were for 3 cuts of its faces together."]}}